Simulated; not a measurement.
{"formula": "Ca2AuGe3", "space_group": "Fmmm", "property": "optical response and colour of a metal", "method": {"name": "r²SCAN", "program": "dft", "known_error": "In our tests on 21 metals, its reflectance near 633 nm missed the measured one by 4 percentage points in the median, but by 19 to 28 in copper, TiN and AuAl₂, and in an earlier test by 38 in VN."}, "notes": ["The spectrum is that of independent particles, without local fields or spin–orbit coupling. The free electrons' damping isn't calculated, but taken as 0.1 eV. The transitions between bands are smeared by 0.1 eV, and their lifetimes, which would smooth peaks and dips, are left out.", "A reflectance is a flat surface's at normal incidence, and the colour is that of its mirror reflection in daylight. They and ε are means over polarisations. The film is free-standing and has that mean ε, and the sunlight is AM1.5G. The sphere is far smaller than the wavelength, and a value for a range is a mean over photon energy. The dip is the lowest clear local minimum from 390 to 750 nm, and its place is only rough.", "The lowest plasmon is taken as the first energy at which ε₁ rises through zero with an ε₂ under 2, or under 5 if that zero is sharp. The strongest peak of energy loss can lie far higher. Over 8 eV ε₁ often grazes zero, so the plasmon can be many eV wide, and another zero could have counted. Its energy hasn't been tested against measurement."], "structure": {"cell": {"a": 8.482, "b": 8.706, "c": 14.692}, "sites": [["Ca", "8f", 0.25, 0.25, 0.25], ["Ca", "8h", 0, 0.2491, 0], ["Au", "8i", 0, 0, 0.3334], ["Ge", "8i", 0, 0, 0.1649], ["Ge", "16n", 0.2479, 0, 0.0823]], "relaxed_in": "r²SCAN", "starting_structure": "a calculated one from the Alexandria database"}, "values": {"unscreened_plasma_energy_of_free_electrons_eV": 2.04, "least_unscreened_plasma_energy_over_polarisations_eV": 1.68, "polarisation_of_plasmon_and_onset": "along a", "lowest_plasmon_eV": 13.4, "interband_onset_eV": null, "reflectance_percent": {"450 nm": 47, "550 nm": 45, "633 nm": 40, "650 nm": 39}, "permittivity_at_633_nm": {"ε1": 13, "ε2": 14}, "dip_in_reflectance": {"wavelength_nm": 690, "reflectance_percent": 39}, "interband_ε2": {"0.5 eV": 18, "0.75 eV": 35, "1 eV": 21, "1.25 eV": 17, "1.5 eV": 13, "2 eV": 15, "3 eV": 12, "5 eV": 6.8}, "colour_CIELAB": {"L*": 73, "a*": -4, "b*": -2, "C*": 5}, "sunlight_absorbed_by_an_opaque_piece_percent": 54, "daylight_through_a_10_nm_film_percent": 22, "width_of_hyperbolic_range_eV": 0.0, "absorption_of_a_small_sphere_in_water_um2_per_um3": {"400 to 700 nm": 11, "700 to 1350 nm": 7.0}, "mean_interband_ε2_from_800_to_2500_nm": 21}, "ground_state": {"method": "r²SCAN", "program": "dft", "energy_above_hull_meV_per_atom": 4, "magnetic_order": "none"}, "notes_on_the_results": {"notes": ["The free electrons' plasma energy is 2.04 eV (2.3 along a, 1.7 along b and 2.1 along c). The plasmon is given for light polarised along a, where the crystal conducts best. That polarisation's ε₁ first rises through zero at 0.36 eV, but with an ε₂ of 21 that is too damped to count as a plasmon. The lowest zero that is sharp, or has little loss, is the plasmon at 13.40 eV.", "Up to 8 eV, the mean ε₂ of the transitions between bands has local peaks of 35 at 0.8 eV and 23 at 2.4 eV. For light polarised along a, the ε₂ of the transitions between bands is already over 1 at 0.3 eV, the lowest energy that is looked at, so no onset is given. A clear window, in which it stays under 1 just above the plasmon, is looked for only where the plasmon lies under 5 eV.", "At 633 nm, by axis, ε is 17 + 19i along a, 4.2 + 4.8i along b and 18 + 19i along c. Depending on the polarisation, it reflects 48% along a, 23% along b and 49% along c, a contrast of 25 points by the unrounded values.", "The absorption of a small sphere of it in water has no strong, clear peak between 0.5 and 5 eV, but rises to 67 μm² per μm³ by 5 eV. The sphere's plasmon needs ε₁ near −3.5 and a small ε₂.", "From 2.48 eV to 6.44 eV, ε₁ is negative for one polarisation and positive for another, and that is the widest of several such stretches. But to count as hyperbolic it has to be larger in size than ε₂ in both, and no such range is 0.05 eV wide. Within that stretch it comes nearest at 3.99 eV, where ε is −5.2 + 11i along a, 4.3 + 8.6i along b and −5.6 + 11i along c."]}, "run_times": {"this_property": ["r²SCAN single point with independent-particle optics (12 atoms, 200 k-points, 100-point k-mesh for the optics, 180 bands, k·p interpolation between the k-points): 3.7 min on 4 vCPUs (Intel Xeon)."]}}